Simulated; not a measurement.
{"step": "CHCHCCHCHO* → CHCHCCHCO* + H*", "face": "Cu(111)", "about": "Part of a network of reactions for the thermal atomic layer deposition of Cu on itself. The slab was cut from the crystal at rev-vdW-DF2's lattice (a = 3.608 Å), and is 6.2 Å thick, with its lowest 50% of atoms held. In rev-vdW-DF2's tests of this slab with Cl, CO and an adatom, a finer k-mesh than the energies' moved an energy of adsorption by up to 0.02 eV (1.4%), a wider cell (where the site was the same) by 0.03 eV (2.2%), and more held layers by 0.04 eV (3.0%), where the percentages are of those energies' mean size.", "method": "Plane-wave PAW DFT in our DFT code. rev-vdW-DF2 made the structures and vibrations, from starts that learned potentials proposed, and r²SCAN+rVV10, optB88-vdW and RPBE are single points on those structures. optB88-vdW is close kin to rev-vdW-DF2, so their agreement shows little, and RPBE has no dispersion, so it binds large fragments too weakly. A star marks what is adsorbed. Each fragment is alone in its cell on a clean face, where a film that grows is crowded and rough. Energies are electronic, with no zero-point energy unless they say so. The slab is Cu64, with its lowest 32 atoms held, in a cell of 0.90 nm² by 22.5 Å, with a dipole correction. Its k-mesh is 2×2 shifted for structures and 4×4 shifted for energies, which are extrapolated from a Gaussian smearing of 0.2 eV. Each energy had a search for lower electronic states. rev-vdW-DF2's also tested for a magnet, and the other methods have spin only where it found one. Wavenumbers are with the slab held still, so by the reduced mass the stretch of a bond to one of its atoms is too low, by up to about half where that atom is much the lighter. Reactants and products are each at their lowest found, and apart, from runs that aren't among those timed here. Atoms count as bonded within 1.22 times the sum of their covalent radii plus 0.1 Å, and hollows of different stacking aren't told apart.", "search": "The learned potential PET-MAD began 18 scans and 40 guesses with the bonds half made, and refined the lowest, which it also tried at 24 other places. Another learned potential climbed from 32 copies of the lowest tops. DFT tried 3 of the lowest paths, and a lower one may exist. Moves between sites and conformers are taken to be faster than the step. One calculator jumped between all these structures, which is the likely cause of any warning on its trajectory's energy.", "known_errors": ["Against 15 barriers of small molecules on Ru, Rh, Ir and NiAl, derived from measurements (three are those of functionals that match molecular beams, one of them RPBE), the mean absolute error was 0.41 eV (46% of the mean size) in rev-vdW-DF2, 0.50 (55%) in r²SCAN+rVV10, 0.35 (39%) in optB88-vdW and 0.16 (18%) in RPBE. On average rev-vdW-DF2 put the 7 from the gas 0.56 eV (77%) too low, the 5 splittings on the surface 0.29 eV (31%) too low and the 3 recombinations 0.28 eV (22%) too high. In rev-vdW-DF2, 29 differences between them of over 0.2 eV (0.87 on average) were 58% off, and 86% had the right sign. So rev-vdW-DF2 missed our pass mark (0.2 eV and 25%, with differences under 50% off and 85% right in sign). RPBE met it. Trends between faces are barely tested. No measured case had a halogen, a precursor or a large ligand, or was on Mo or a silicide.", "A random 162 steps were searched again on PET-MAD alone, about three times as hard and from another seed. In rev-vdW-DF2 its top was over 0.1 eV lower (about 14% of a typical barrier) in 24, and that much higher in 11. Only 10 of the lower ones were converged saddles that lead to the products, and those were at most 0.5 eV lower.", "As a test of the program alone, VASP made r²SCAN+rVV10 single points on the same structures for 1099 steps of smaller fragments without spin. Its barriers differed from our DFT code's by a mean 0.004 eV (0.6% of their mean size), and by at most 0.03."], "outcome": "The top is a saddle that was converged on DFT's forces, with a negative curvature along its mode. DFT relaxations from its two sides gave the structures before and after it. Those could stop at 0.05 eV/Å, so either may be a shelf and no true minimum.", "top_above_the_reactants_eV": {"rev-vdW-DF2": 0.85, "r²SCAN+rVV10": 0.92, "optB88-vdW": 0.92, "RPBE": 0.81, "range": "0.11 eV, 13% of their mean size (0.07 eV without RPBE)"}, "reaction_energy_eV": {"rev-vdW-DF2": 0.47, "r²SCAN+rVV10": 0.38, "optB88-vdW": 0.55, "RPBE": 0.52, "range": "0.17 eV, 35% of their mean size (0.17 eV without RPBE)", "signs": "agree"}, "rates": {"about": "By transition-state theory, at kT/h over the highest in free energy of the top and the two sides, with no tunnelling, diffusion or count of equivalent paths. Where two fragments meet, a constant is per site, and is to be multiplied by both coverages. The adsorbate's atoms vibrate harmonically on a rigid slab, with imaginary modes and those under 50 cm⁻¹ raised to that, which understates the entropy of what is loosely bound.", "°C": [200, 300, 400], "forward": {"rev-vdW-DF2_zero_point_change_to_the_top_eV": -0.2, "rev-vdW-DF2_prefactor_over_the_top_at_300_°C_per_s": "1.4e+13", "log10_rate_constant_per_s": {"rev-vdW-DF2": [6.1, 7.4, 8.3], "r²SCAN+rVV10": [5.4, 6.8, 7.8], "optB88-vdW": [5.3, 6.7, 7.8], "RPBE": [6.5, 7.8, 8.6], "range": [1.2, 1.1, 0.8], "range_without_RPBE": [0.8, 0.7, 0.5]}}, "backward": {"rev-vdW-DF2_zero_point_change_to_the_top_eV": -0.03, "rev-vdW-DF2_prefactor_over_the_top_at_300_°C_per_s": "1.4e+13", "log10_rate_constant_per_s": {"rev-vdW-DF2": [9.4, 10.1, 10.6], "r²SCAN+rVV10": [7.7, 8.7, 9.4], "optB88-vdW": [9.4, 10.1, 10.6], "RPBE": [10.3, 10.9, 11.3], "range": [2.6, 2.2, 1.9], "range_without_RPBE": [1.7, 1.4, 1.2]}}}, "in_rev-vdW-DF2": {"apart": {"CHCHCCHCHO*": "C to 3 Cu; C to 1 Cu (×2); C to 2 Cu; O to 1 Cu", "CHCHCCHCO*": "C to 3 Cu (×3); C to 1 Cu (×2); O to 1 Cu", "H*": "H to 3 Cu"}, "along_the_path": {"before": {"eV_against_the_top_on_the_structures_mesh": -0.58, "parting_C8–H9_Å": 1.16, "bonded": "C to 3 Cu; C to 1 Cu (×2); C to 2 Cu"}, "top": {"eV_against_the_top_on_the_structures_mesh": 0.0, "parting_C8–H9_Å": 1.8, "bonded": "C to 3 Cu; C to 1 Cu (×3); C to 2 Cu; H to 2 Cu"}, "after": {"eV_against_the_top_on_the_structures_mesh": -0.29, "parting_C8–H9_Å": 2.84, "bonded": "C to 3 Cu (×3); C to 1 Cu (×2); H to 3 Cu; O to 1 Cu"}}, "at_the_top": {"bonds_to_the_slab_Å": {"C1–Cu(s)": [1.99, 2.17, 2.23], "C3–Cu(s)": [2.2], "C5–Cu(s)": [1.95, 2.27], "C6–Cu(s)": [2.33], "C8–Cu(s)": [2.12], "H9–Cu(s)": [1.62, 1.82]}, "own_bonds_Å": {"C1–C3": 1.4, "C3–C5": 1.44, "C5–C6": 1.41, "C6–C8": 1.44, "C8–O10": 1.21}, "bader_charge_e": -1.05, "bader_charges_e": {"C1": -0.38, "C3": -0.07, "C5": -0.27, "C6": -0.09, "C8": 0.83, "O10": -1.07}, "work_function_eV": {"clean": 5.02, "with_it": 4.79}, "d_band_centre_of_the_bonded_atoms_when_clean_eV": -2.44, "largest_move_of_a_slab_atom_Å": 0.14, "wavenumbers_cm-1": "492i 82 101 136 174 206 259 302 369 388 431 476 523 543 636 738 778 908 999 1032 1155 1189 1233 1348 1358 1372 1700 2913 2956 2985", "structure_Å": "C1 0.00 0.00 1.55; H2 0.83 0.40 2.17; C3 -1.26 0.27 2.11; H4 -1.31 0.88 3.03; C5 -2.49 -0.27 1.60; C6 -3.70 -0.01 2.27; H7 -3.73 0.64 3.16; C8 -4.91 -0.76 2.07; H9 -4.38 -2.23 1.19; O10 -5.90 -0.88 2.74; Cu(s) 1.35 0.91 0.02; Cu(s) 0.13 -1.34 0.10; Cu(s) -1.18 1.02 0.04; Cu(s) -2.44 -1.38 -0.01; Cu(s) -3.77 0.91 0.14; Cu(s) -5.09 -1.34 0.04; Cu(s) -3.78 -3.52 0.05"}}, "run_times": ["a search for a fragment's poses with the learned potential PET-MAD (74 atoms): 931 s on 16 vCPUs (Intel Xeon).", "a search for a step's saddles with the learned potential PET-MAD (74 atoms): 739 s on 16 vCPUs (AMD EPYC).", "rev-vdW-DF2 search for a saddle and its ends in our DFT code, with the learned potential PET-MAD choosing the steps (74 atoms): 685 s on 16 vCPUs (AMD EPYC).", "rev-vdW-DF2 relaxation of a slab in our DFT code (64 atoms): 33 s on 16 vCPUs (AMD EPYC).", "rev-vdW-DF2 single point on a slab in our DFT code, with a search for lower electronic states, 3 runs (64 to 74 atoms): 61 to 430 s each on 16 vCPUs (AMD EPYC, Intel Xeon).", "r²SCAN+rVV10 single point on a slab in our DFT code, with a search for lower electronic states, 2 runs (64 to 74 atoms): 156 to 302 s each on 16 vCPUs (AMD EPYC, Intel Xeon).", "optB88-vdW single point on a slab in our DFT code, with a search for lower electronic states, 2 runs (64 to 74 atoms): 51 to 60 s each on 16 vCPUs (AMD EPYC).", "RPBE single point on a slab in our DFT code, with a search for lower electronic states, 2 runs (64 to 74 atoms): 42 to 91 s each on 16 vCPUs (AMD EPYC).", "searches for saddles and their ends with a learned potential, and not DFT (74 atoms): 20 s on one shared H100.", "rev-vdW-DF2 force constants of an adsorbate by finite differences in our DFT code, 2 runs (74 atoms): 249 to 411 s each on 16 vCPUs (AMD EPYC)."]}